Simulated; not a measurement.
{"formula": "Zr2V3Ni", "space_group": "P6_3/mmc", "property": "electric field gradients and quadrupole couplings", "method": {"name": "r²SCAN", "program": "our DFT code", "known_error": "In our tests on 74 crystals, none a known magnet or with a U, 83 quadrupole couplings lay typically 10% from the measured ones, but small ones can be far off, and in four salts with nearly degenerate d orbitals Fe's Mössbauer splittings were mostly 1.6 to 3 times too large."}, "notes": ["The gradients are for atoms at rest. Vzz is the tensor's principal value of largest size. A coupling is the size of eQVzz/h, for the isotope's tabulated quadrupole moment Q (Stone, IAEA, INDC(NDS)-0833, 2021).", "The gradient at Ni is less sure than the known error says. In our repeats of gradients over 0.3 × 10²¹ V/m² that passed our other checks, our DFT code's and VASP's sizes differed by over a quarter at 17 of 48 sites of Ni and 12 of 44 of Ir, against 4% of all others.", "The gradients are those of the magnetic state, whose order, uneven filling of the orbitals or slight distortion can give a site a gradient or an asymmetry that the structure's symmetry forbids. Where it makes a site's atoms differ, the largest is given. An NQR line leaves out the hyperfine field of that order, which would split it."], "caution": "Some of these results are doubtful; see the notes after them.", "values": {"sites": {"Zr": {"Vzz_1e21_V_per_m2": -5.13, "asymmetry": 0.15, "isotope": "91Zr", "quadrupole_coupling_size_MHz": 21.8, "highest_NQR_line_MHz": 6.52}, "V": {"Vzz_1e21_V_per_m2": -2.6, "asymmetry": 0.01, "Vzz_axis": "along c", "isotope": "51V", "quadrupole_coupling_size_MHz": 3.27, "highest_NQR_line_MHz": 0.702}, "Ni": {"Vzz_1e21_V_per_m2": -2.17, "asymmetry": 0.18, "isotope": "61Ni", "quadrupole_coupling_size_MHz": 8.5, "highest_NQR_line_MHz": 4.27}}}, "structure": {"cell": {"a": 5.07, "c": 8.585}, "sites": [["Zr", "4f", "1/3", "2/3", 0.058], ["V", "6h", 0.8304, 0.6608, 0.25], ["Ni", "2a", 0, 0, 0]], "relaxed_in": "r²SCAN", "starting_structure": "a calculated one, made by putting other elements into a structure from the Materials Project or the Crystallography Open Database and relaxing it with the learned potential PET-OMat"}, "ground_state": {"method": "r²SCAN", "program": "our DFT code", "energy_above_hull_meV_per_atom": 27, "magnetic_order": "antiferromagnetic"}, "notes_on_the_results": {"notes": ["By Löwdin's projections, V's d orbitals hold 4.00 electrons, and dxy + dx²−y² − (dxz + dyz)/2 − dz² is +0.13, with z along the axis of Vzz. These counts move charge from anions to cations, so they compare only between sites with like neighbours, and to about 0.03 electron. A positive imbalance makes Vzz more positive, but uneven p orbitals, which aren't counted, often outweigh it.", "At Zr and Ni, a coarser mesh of k-points may change the gradient by up to a quarter, or by 0.04 × 10²¹ V/m² where it is small.", "The remaining notes are on the crystal's structure and ground state.", "DFT often gives a metal weak moments that the real one lacks, so this one's may not be real.", "In its magnetic order, a distortion strains the crystal by up to 0.3%, which is averaged out in the structure that is given."]}, "run_times": {"this_property": ["Our DFT code, r²SCAN single point with electric field gradients, 2 runs (24 atoms, spin-polarised): 59 s (224 k-points) and 2.4 min (504 k-points) on 16 vCPUs (AMD EPYC).", "Our DFT code, r²SCAN single point (24 atoms, 300 k-points, spin-polarised): 2.3 min on 16 vCPUs (AMD EPYC).", "Together these used 91 vCPU-minutes."]}}